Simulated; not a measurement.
{"formula": "YAlO3", "space_group": "Pnma", "property": "the elastic constants, and the bulk, shear and Young's moduli", "method": {"name": "small strains, starting from the crystal as relaxed in RPBE", "program": "our DFT code", "run_in": "RPBE", "as_run": ["Our DFT code strained the relaxed crystal, in RPBE."], "in_general": "The cell is strained slightly along each independent direction, its atoms are relaxed, and the elastic constants are read from the stresses, in the ground state's own method and magnetic order. The moduli are Hill's means for a dense polycrystal at 0 K. They say how a perfect crystal gives at first, and nothing of when it yields or breaks. Our DFT code, VASP or ABINIT gives the forces and stresses, and our own scripts fit the constants to them. Outside our DFT code they also relax the atoms, and they correct VASP's stress for its cutoff."}, "notes": ["Our DFT code strained the relaxed crystal, in RPBE."], "structure": {"cell": {"a": 5.431, "b": 7.505, "c": 5.252}, "sites": [["Y", "4c", 0.0562, 0.25, 0.4862], ["Al", "4a", 0, 0, 0], ["O", "4c", 0.4744, 0.25, 0.5896], ["O", "8d", 0.2045, 0.5472, 0.7046]], "relaxed_in": "RPBE", "starting_structure": "a calculated one from the Materials Project"}, "values": {"bulk_modulus_in_GPa": 178, "shear_modulus_in_GPa": 106, "Young's_modulus_in_GPa": 265}, "notes_on_the_results": {"notes": ["Elastic constants in GPa (atoms relaxed under strains of about 1%, x along a and y in the plane of a and b): C₁₁ = 282, C₁₂ = 121, C₁₃ = 107, C₂₂ = 288, C₂₃ = 121, C₃₃ = 336, C₄₄ = 123, C₅₅ = 87.2, C₆₆ = 146.", "A polycrystal, by Hill's mean: bulk modulus 178 GPa, shear modulus 106 GPa, Young's modulus 265 GPa, Poisson's ratio 0.25."]}, "run_times": {"this_calculation": ["Our DFT code, RPBE relaxation in a fixed cell for the elastic constants, 7 runs (20 atoms, 96 k-points): from 6 s to 10 s (both of those: 4 steps) on 16 vCPUs, summing to 54 s."]}}